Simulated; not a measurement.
{"formula": "RbCdCl3", "space_group": "Pnma", "property": "lattice thermal conductivity", "of": {"temperature_K": 600}, "method": {"name": "the phonons' Boltzmann equation with three-phonon, four-phonon and isotope scattering, and wave-like tunnelling between branches, on forces from r²SCAN+rVV10", "program": "The DFT code, phono3py 4.13 and FourPhonon 1.3, with our own scripts for the force constants", "known_error": "In our tests near 300 K, some in PBEsol, crystals that were too anharmonic for this method or had imaginary modes came out at 0.3 to 4 times the measured value."}, "notes": ["An element's sites are numbered in the order in which the structure lists them.", "Wavevectors q are in the reciprocal axes of the conventional cell.", "The remaining notes are on the crystal's structure and ground state.", "The gap of a halide in r²SCAN+rVV10 is typically 25 to 35% too narrow, by our tests."], "caution": "Some of these results are doubtful; see the notes after them.", "structure": {"cell": {"a": 8.882, "b": 4.017, "c": 14.893}, "sites": [["Rb", "4c", 0.0745, 0.25, 0.1736], ["Cd", "4c", 0.334, 0.25, 0.9434], ["Cl", "4c", 0.2125, 0.25, 0.7909], ["Cl", "4c", 0.331, 0.25, 0.5043], ["Cl", "4c", 0.4737, 0.25, 0.1012]], "relaxed_in": "r²SCAN+rVV10", "starting_structure": "a measured one from the Crystallography Open Database"}, "values": {"conductivity_W_per_m_K": null}, "ground_state": {"method": "r²SCAN+rVV10", "program": "dft", "energy_above_hull_meV_per_atom": 0, "magnetic_order": "none"}, "notes_on_the_results": {"notes": ["The conductivity isn't settled, since in displacements as large as thermal motion's at 600 K the cubic forces are 39.8% of the harmonic ones, and we trust force constants of the lattice at rest only up to 30%. The fitted force constants give no imaginary phonon.", "Its phonons' widths are on average 13.3% of their frequencies, where we trust this perturbation theory only up to 8%. The solution itself came to 0.53 W/(m K), as a mean over directions. That and the figures below may be far off, and count as no values. In our tests, crystals that were too anharmonic mostly came out at 0.4 to 0.9 times their measured conductivities, but CuI at 4 times. The force constants were fitted to the forces in 70 randomly displaced supercells, with Born charges found by perturbation theory with r²SCAN.", "By direction, the solution came to 0.45 W/(m K) along a, 0.71 along b and 0.43 along c.", "The heat capacity is 1.54 MJ/(m³ K). In displacements as large as classical thermal motion's, the cubic forces are 40% of the harmonic ones. The strongest bonds set that figure, which says little of a loosely held atom. Over all the modes, most of which carry little heat, the phonons' widths are on average 13.3% of their frequencies. Four-phonon collisions make 18% of the scattering of those that carry the heat.", "Half of the heat is carried by phonons below 30 cm⁻¹, and nine tenths below 83, in a spectrum that reaches 258. Half is carried by free paths of over 5.0 nm, in modes that hold 0.95% of the heat capacity. Half is carried by phonons that are faster than 1.6 km/s, and half by those that live longer than 2.9 ps. These medians follow whichever modes still carry the heat, so more scattering can raise them.", "By frequency, in steps of 20 cm⁻¹ from zero, the shares of the heat are 29, 35, 17, 8, 5, 1 and 1%, with 4% above 140. By branch, counted from the lowest at each wavevector, the first 6 carry 25, 17, 16, 5, 10 and 3%, and the other 54 together 24%.", "These are the 8 modes with the largest shares of the heat on this mesh of 315 wavevectors, each with its number of equivalent wavevectors, its frequency, speed and lifetime, and their joint share: branch 3 at q = (0, 1/15, 0), ×2, 19 cm⁻¹, 3.4 km/s, 12 ps, 3.6%; branch 3 at q = (1/7, 0, 0), ×2, 15 cm⁻¹, 2.7 km/s, 15 ps, 2.7%; branch 1 at q = (1/7, 1/15, 0), ×4, 12 cm⁻¹, 1.6 km/s, 23 ps, 2.6%; branch 5 at q = (0, 1/15, 1/3), ×4, 30 cm⁻¹, 3.1 km/s, 4.8 ps, 2.5%; branch 5 at q = (1/7, 1/15, 1/3), ×8, 35 cm⁻¹, 2.9 km/s, 2.9 ps, 2.2%; branch 5 at q = (1/7, 0, 1/3), ×4, 29 cm⁻¹, 2.8 km/s, 4.8 ps, 2.1%; branch 1 at q = (0, 1/15, 0), ×2, 11 cm⁻¹, 1.9 km/s, 22 ps, 2.1%; branch 1 at q = (1/7, 1/15, 1/3), ×8, 17 cm⁻¹, 1.7 km/s, 7.2 ps, 2.0%. The modes nearest Γ also stand for the longer waves that the mesh misses, so their shares, and those of the lowest frequencies, depend on the mesh. The four-phonon rates are sampled at random, so the lifetime and share of a mode that is scattered mostly that way can be far off.", "It would be 14% higher without four-phonon scattering, the same with one isotope of each element, and 1% lower by relaxation times, which treat every collision as resisting the flow. Tunnelling between modes gives 41% of it, or 0.22 W/(m K), which is left out of the shares of the heat above. Our own correction for the longest sound waves, which phono3py's mesh samples poorly, gives 8% of the conductivity. In grains of 100 nm, whose walls scatter every phonon, it is 0.50 W/(m K), or 94% as much. That includes 0.22 W/(m K) of tunnelling, which was calculated again with the walls' scattering added to the modes' widths. Of the heat in those grains, tunnelling aside, half is carried below 33 cm⁻¹ and nine tenths below 87, and the lowest three branches carry 55%. With tunnelling, the conductivity within such a grain is 0.43 W/(m K) along a, 0.67 along b and 0.40 along c. Tunnelling isn't calculated again for the mean values without four-phonon scattering and with one isotope of each element, but is held at 0.22 W/(m K).", "By the fitted force constants, the lowest optical mode at Γ is 32 cm⁻¹, moving the atoms mostly along a, with 56% of its kinetic energy on Cd and 36% on Cl (16% on Cl2 and 15% on Cl3); and the lowest mode of the waves that double the cell, at q = (0, 0, 1/2), is 19 cm⁻¹, moving the atoms mostly along a, with 39% of its kinetic energy on Cd, 34% on Cl (12% on Cl2 and 12% on Cl3) and 27% on Rb. Under 40 cm⁻¹ the fit can be off by tens of cm⁻¹, and can hide a weak instability. A mode can be low because its atoms are heavy, so these shares needn't show which atom is held most loosely.", "At 600 K its phonons are strongly damped. Heat then also shifts their frequencies, which is left out, and can change the value by a third or more.", "A separate calculation of its harmonic spectrum, by frozen waves, found no imaginary mode at its own wavevectors.", "The remaining notes are on the crystal's structure and ground state.", "Learned potentials relaxed some other structures of this formula and put them higher, and DFT didn't calculate them, so one may still be lower."]}, "run_times": {"this_property": ["Drawing of randomly displaced supercells: 2 s on 4 vCPUs (AMD EPYC).", "r²SCAN+rVV10 single point, 74 runs: from 7 s (80 atoms, 1 k-point) to 30 s (100 atoms, 4 k-points) on 16 vCPUs (AMD EPYC), summing to 16 min.", "r²SCAN DFPT permittivity and Born charges with their ground state (20 atoms, 20 k-points, further k-points of its own for the field's response): 18 s on 16 vCPUs (AMD EPYC).", "phono3py and FourPhonon, phonon Boltzmann transport with three-phonon scattering and randomly sampled four-phonon processes, after a fit of force constants to given forces (20 atoms, 315 three-phonon q-points): 3.8 min on 16 vCPUs (AMD EPYC).", "Together these used 5.3 vCPU-hours."]}}